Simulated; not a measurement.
{"formula": "GdY3Au4", "space_group": "Pm", "property": "Mössbauer parameters", "of": {"nucleus": "155Gd"}, "method": {"name": "r²SCAN", "program": "dft", "known_error": "In our tests its isomer shifts missed 17 measured ones by 0.02 mm/s on average, of a range of 0.7."}, "notes": ["The parameters are for atoms at rest. Velocities are for the γ ray of 86.5 keV. The coupling is eQVzz, for the ground level's tabulated quadrupole moment Q of +1270 mb (Stone, IAEA, INDC(NDS)-0833, 2021).", "The isomer shift is against a source in SmPd₃, from the density at the nucleus by a straight line that is fitted to the measured shifts of 17 sites. Thirteen of those sites are in closely related silicides, and none is in an oxide. In our tests on three metals, Vzz was 0.4 to 1.6 times the measured one.", "Spin–orbit coupling is left out, which can move the gradients at and beside Gd and Au. In our tests it moved some heavy elements' by next to nothing, and Bi's in Bi₂Se₃ by over half.", "The gradients are those of the magnetic state, whose order, uneven filling of the orbitals or slight distortion can give a site a gradient or an asymmetry that the structure's symmetry forbids.", "The remaining notes are on the crystal's structure and ground state.", "r²SCAN can choose the wrong magnetic order in a metal."], "values": {"sites": {"Gd": {"isomer_shift_mm_per_s": 0.25, "quadrupole_coupling_mm_per_s": 4.14, "Vzz_1e21_V_per_m2": 9.4, "asymmetry": 0.43, "Vzz_axis": "at 19° to its shortest bond (to Au)"}}}, "structure": {"cell": {"a": 5.662, "b": 4.703, "c": 7.205, "beta": 90.51}, "sites": [["Gd", "1a", 0, 0, 0], ["Y", "1a", 0.2004, 0, 0.4986], ["Y", "1b", 0.4984, 0.5, 0.1271], ["Y", "1b", 0.6994, 0.5, 0.6253], ["Au", "1a", 0.5047, 0, 0.853], ["Au", "1a", 0.693, 0, 0.3532], ["Au", "1b", 0.0047, 0.5, 0.2763], ["Au", "1b", 0.1962, 0.5, 0.7693]], "relaxed_in": "r²SCAN", "starting_structure": "a guess, made by putting other elements into another crystal's structure, and relaxing or resizing it with learned potentials"}, "ground_state": {"method": "r²SCAN", "program": "dft", "energy_above_hull_meV_per_atom": 10, "magnetic_order": "antiferromagnetic"}, "notes_on_the_results": {"notes": ["No hyperfine field is given, since in our tests at Eu and Gd its contact part was 3 to 8 times the whole measured field."]}, "run_times": {"this_property": ["r²SCAN single point with electric field gradients, 2 runs (16 atoms, spin-polarised): 3.2 min (252 k-points) and 6.0 min (480 k-points) on 16 vCPUs (Intel Xeon)."]}}